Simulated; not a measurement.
{"formula": "La6Pt2Se3S", "space_group": "C2/m", "property": "optical response and colour of a metal", "method": {"name": "r²SCAN+rVV10", "program": "dft", "known_error": "In our tests on 21 metals, its reflectance near 633 nm missed the measured one by 4 percentage points in the median, but by 19 to 28 in copper, TiN and AuAl₂, and in an earlier test by 38 in VN."}, "notes": ["The spectrum is that of independent particles, without local fields or spin–orbit coupling. The free electrons' damping isn't calculated, but taken as 0.1 eV. The transitions between bands are smeared by 0.1 eV, and their lifetimes, which would smooth peaks and dips, are left out.", "A reflectance is a flat surface's at normal incidence, and the colour is that of its mirror reflection in daylight. They and ε are means over polarisations. The film is free-standing and has that mean ε, and the sunlight is AM1.5G. The sphere is far smaller than the wavelength, and a value for a range is a mean over photon energy. The dip is the lowest clear local minimum from 390 to 750 nm, and its place is only rough.", "r²SCAN+rVV10 misplaces the f levels of La, so the transitions from or to them are unreliable.", "The lowest plasmon is taken as the first energy at which ε₁ rises through zero with an ε₂ under 2, or under 5 if that zero is sharp. The strongest peak of energy loss can lie far higher. Over 8 eV ε₁ often grazes zero, so the plasmon can be many eV wide, and another zero could have counted. Its energy hasn't been tested against measurement."], "values": {"unscreened_plasma_energy_of_free_electrons_eV": 1.87, "least_unscreened_plasma_energy_over_polarisations_eV": 1.5, "polarisation_of_plasmon_and_onset": "in the direction in which the crystal conducts best", "lowest_plasmon_eV": 11.74, "interband_onset_eV": null, "reflectance_percent": {"450 nm": 21, "550 nm": 17, "633 nm": 22, "650 nm": 25}, "permittivity_at_633_nm": {"ε1": 0.93, "ε2": 3.6}, "dip_in_reflectance": {"wavelength_nm": 580, "reflectance_percent": 15}, "interband_ε2": {"0.5 eV": 59, "0.75 eV": 32, "1 eV": 18, "1.25 eV": 9.4, "1.5 eV": 7.0, "2 eV": 3.3, "3 eV": 3.6, "5 eV": 7.7}, "colour_CIELAB": {"L*": 48, "a*": 8, "b*": -8, "C*": 11}, "sunlight_absorbed_by_an_opaque_piece_percent": 59, "daylight_through_a_10_nm_film_percent": 72, "width_of_hyperbolic_range_eV": 0.0, "absorption_of_a_small_sphere_in_water_um2_per_um3": {"400 to 700 nm": 13, "700 to 1350 nm": 16}, "mean_interband_ε2_from_800_to_2500_nm": 22}, "structure": {"cell": {"a": 19.1, "b": 4.178, "c": 8.671, "beta": 105.17}, "sites": [["La", "4i", 0.1662, 0, 0.6011], ["La", "4i", 0.1682, 0, 0.0717], ["La", "4i", 0.4986, 0, 0.2571], ["Pt", "4i", 0.3346, 0, 0.1665], ["Se", "2a", 0, 0, 0], ["Se", "4i", 0.3366, 0, 0.6622], ["S", "2c", 0, 0, 0.5]], "relaxed_in": "r²SCAN+rVV10", "starting_structure": "a calculated one from the Alexandria database"}, "ground_state": {"method": "r²SCAN+rVV10", "program": "dft", "energy_above_hull_meV_per_atom": 48, "magnetic_order": "none"}, "notes_on_the_results": {"notes": ["The free electrons' plasma energy is 1.87 eV (2.2 along b, 1.8 nearly perpendicular to the ab plane and 1.5 at 6° from a). The plasmon is given for light polarised in the direction in which the crystal conducts best. That polarisation's ε₁ first rises through zero at 1.87 eV, but with an ε₂ of 3.7 that is too damped to count as a plasmon. With such a loss a zero counts only if its width is under a fifth of its energy, and this one's width is 0.80 eV. The lowest zero that is sharp, or has little loss, is the plasmon at 11.74 eV.", "Up to 8 eV, the mean ε₂ of the transitions between bands has local peaks of 10 at 3.8 eV and 8.8 at 6.4 eV. For light polarised in the direction in which the crystal conducts best, the ε₂ of the transitions between bands is already over 1 at 0.3 eV, the lowest energy that is looked at, so no onset is given. A clear window, in which it stays under 1 just above the plasmon, is looked for only where the plasmon lies under 5 eV.", "At 633 nm, depending on the polarisation, the reflectance runs from 20 to 25%, a contrast of 5 points.", "Between 0.5 and 5 eV, a small sphere of it in water absorbs with its most prominent peak at 1.79 eV, where its cross-section for each volume is 28 μm² per μm³ and ε is −0.71 + 4.3i for the polarisation that absorbs most. By 5 eV that cross-section has risen further, to 41. The sphere's plasmon needs ε₁ near −3.5 and a small ε₂.", "From 0.3 eV, the lowest energy that is looked at, to 0.60 eV, ε₁ is negative for one polarisation and positive for another, and that is the widest of several such stretches. But to count as hyperbolic it has to be larger in size than ε₂ in both, and no such range is 0.05 eV wide. Within that stretch it comes nearest at 0.48 eV, where ε is −20 + 74i at 7° from c and 4.8 + 45i nearly perpendicular to the bc plane."]}, "run_times": {"this_property": ["r²SCAN+rVV10 single point with independent-particle optics (12 atoms, 192 k-points, 96-point k-mesh for the optics, 252 bands, k·p interpolation between the k-points): 91 s on 16 vCPUs (AMD EPYC)."]}}